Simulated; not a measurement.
{"formula": "ScCoIrB2", "space_group": "I-4m2", "property": "orbital make-up of the electronic states", "method": {"name": "r²SCAN, with Löwdin's projections of the states", "program": "our DFT code", "known_error": "In our tests on 61 crystals, our DFT code and VASP agreed within 0.05 eV on a centre and 1 point on a share nine times in ten, but another choice of orbitals often changes a share by 10 to 60% of itself, and typically moves a centre by 0.1 eV, or by 0.3 for an early metal's d and 0.7 for a metal's p."}, "notes": ["Our DFT code projects the states on free atoms' orbitals, made orthogonal by Löwdin's method, and our own script averages over energy, so counts and shares are approximate.", "A shell's centre is the mean energy of the middle 80% of its filled states, over all its element's atoms, and its marks are the means around their 10% and 90% points. Its count includes its share of the bonds, so a formally empty shell has one too.", "Energies are from the Fermi level, and states are counted down to −12 eV, or −17 for Sc 3d and B 2p. A shell may have gaps between its marks, so its centre is a mean and needn't be a level. Weight in a distant band can pull a mark far out, and the centre too.", "Densities of states are of both spins, and are converged to about 5%, except beside narrow peaks and in dips. Those at the Fermi level are averaged over about 0.1 eV, so beside a steep edge they take in its tail.", "The rest of the states lies in shells that aren't named, such as most elements' outer s, or in no orbital, as between the atoms. Most metals' empty p shells aren't projected on, so their neighbours' counts and shares take in part of that weight.", "The d shell of Sc is wide enough to take in part of the neighbours' states, so its weight in the filled states and at the Fermi level can be too high.", "These states are calculated without spin–orbit coupling, which would split Ir 5d.", "The remaining notes are on the crystal's structure and ground state.", "r²SCAN puts the magnetic metals Cr, Fe and Co too low in energy beside many of their compounds, so one that has been made can seem unstable, most of all where that element is among its competing phases."], "values": {"filled_shells": {"Sc 3d": {"electrons_per_atom": 1.8, "centre_eV": -2.86, "lower_mark_eV": -7.5, "upper_mark_eV": -0.3}, "Co 3d": {"electrons_per_atom": 7.9, "centre_eV": -1.82, "lower_mark_eV": -4.3, "upper_mark_eV": -0.6}, "Ir 5d": {"electrons_per_atom": 7.8, "centre_eV": -4.06, "lower_mark_eV": -6.8, "upper_mark_eV": -1.2}, "B 2p": {"electrons_per_atom": 2.6, "centre_eV": -4.06, "lower_mark_eV": -7.1, "upper_mark_eV": -1.2}}, "states_at_the_fermi_level_per_eV_per_atom": 0.37, "mean_states_per_eV_per_atom_in_ranges_from_the_fermi_level": {"−1.5 to 0 eV": 0.82, "−0.3 to 0 eV": 0.53, "0 to 0.3 eV": 0.35, "0 to 1.5 eV": 0.36}, "shares_at_the_fermi_level_percent": {"Co 3d": 32, "Sc 3d": 26, "B 2p": 17, "Ir 5d": 16, "the rest": 9}, "states_at_the_fermi_level_per_eV_per_atom_of_its_element": {"Sc 3d": 0.48, "Co 3d": 0.59, "Ir 5d": 0.3, "B 2p": 0.15}}, "structure": {"cell": {"a": 3.624, "c": 8.56}, "sites": [["Sc", "2a", 0, 0, 0], ["Co", "2c", 0, 0.5, 0.25], ["Ir", "2d", 0, 0.5, 0.75], ["B", "4e", 0, 0, 0.3823]], "relaxed_in": "r²SCAN", "starting_structure": "a calculated one from the Open Quantum Materials Database"}, "ground_state": {"method": "r²SCAN", "program": "our DFT code", "energy_above_hull_meV_per_atom": 40, "magnetic_order": "none"}, "notes_on_the_results": {"notes": ["Within 1.5 eV of the Fermi level the density of states, per eV and atom and averaged over about 0.1 eV, is highest (1.22) at −1.30 eV. Within 1.5 eV of the Fermi level it is lowest (0.28) at +0.75 eV."]}, "run_times": {"this_property": ["Our DFT code, r²SCAN single point with density of states (5 atoms, 11×11×11 k-mesh, 20×20×20 k-mesh for the density of states): 48 s on 4 vCPUs (AMD EPYC)."]}}